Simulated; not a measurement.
{"series": "Thermal ALD from NiCl2 and Al(CH3)3 and then H2", "what_changes": "the film or its face", "about": "These values are gathered from the members' own records, and the series may have further members that aren't given here. A pair of members is compared in the methods that have both. The methods disagree on it if two put it in opposite orders, each by more than any stated margin, and it's otherwise too close to tell if one is within that margin. Signs are counted likewise. A percentage is null where the mean size is within the margin. Agreement between methods doesn't show that they're right.", "quantities": [{"quantity": "the lowest temperature at which the film grows, limited or not, in K", "methods_and_checks": ["Our own mean-field simulations of thermal ALD on one face of the film, every 25 °C from 50 to 650 °C, with rate constants from plane-wave DFT: rev-vdW-DF2's structures and vibrations, and each functional's single points. Doses are 10 Pa of the precursor for 2 s and 100 Pa of each co-reactant for 10 s. optB88-vdW is close kin to rev-vdW-DF2, and RPBE has no dispersion, which can give a molecule a false barrier to landing. The model has only the film's own surface and buries free carbon only where a quantity says so, so it can miss the decomposition that ends a real window. It assumes that by-products never return, so that an uphill cycle can run, that a dose of Si or B limits itself, and that just one layer of a compound film can react in a cycle, and mixes freely. It also assumes that H and a co-reactant's own species don't crowd the precursor's, though in DFT's layers they do. Many windows rest on that, so a note gives rev-vdW-DF2's value with shared crowding where it differs. Each cycle has its own list of steps, whose choice can change a carbon-bearing precursor's growth hundreds of times, and decide whether there is any. A full layer can jam, since a step's products need their whole size in it, which can give a false lack of growth. Growth can be very sensitive to those sizes: making one residue 7% smaller cut one cycle's a hundredfold, and giving fragments that differ only in H their own sizes, in place of one, moved some onsets by over 200 K, in several functionals alike. Growth counts as the film's where it's near its composition, the precursor doesn't go on depositing with its residues, and no one foreign solid stays favoured, with over one atom a nm² of its foreign elements on the face, through all the doses (in unlimited growth, the precursor's) of the last cycle, or of most of the last ones where they swing. One usually is after some dose, so a real film may be impure. Growth doesn't count as self-limited where a longer dose of the precursor, or of a co-reactant with Al or Zn, was found to raise the deposit steeply, to several layers. All four functionals put every checked deposition from a halide, a carbonyl or RuO4 too far uphill, by about half of its enthalpy's mean size, so a lack of growth, or etching, may be false even where they agree. This model missed our pass mark against published processes (70% of each outcome right, and temperatures within 50 K, better than guessing their median and 75% in order). So did an earlier version, whose cases guided its changes. It ran at its own doses, on flat faces, and is fitted to no case, but wasn't built blind to any. Growth counted, self-limited or not, at any temperature that the paper tried, unless one foreign solid stayed favoured. The figures are rev-vdW-DF2's. Its new cases are too few for a pass. Of 6 processes that grew the metal, it grew it in 3, but all of those are just old cases with one more dose. In 6 that grew an oxide or a nitride, it grew no metal, but nothing else either. For 7 precursors, its temperatures of decomposition were a mean 219 K from the published ones (42% of the absolute temperature; +162 K with its sign), or 120 K (23%; +40 K) if their carbon can become graphite, against 85 K for guessing their median. Many of the published ones are only upper bounds, and one is disputed. On the old cases, which are no test of the changes, it grew the metal in 19 of the 24 that did (RPBE in 4, and rev-vdW-DF2 in 2 if every adsorbate crowds every other), and wrongly in 3 of the 11 that didn't. It was off by 78 K (16%; +58 K) in 18 lowest reported temperatures of growth, against 47 K for guessing, and by 267 K (50%; +255 K) in 8 of decomposition, or 126 K (24%; +37 K) with graphite, against 86 K. Temperatures outside 50 to 650 °C count as those ends, and without graphite 9 of the 15 precursors didn't decompose below 650 °C. Most of the processes that grew the metal burn the ligands of Ru, Rh or Ir, and none confirms the model's growth from a chloride, or of a silicide or an aluminide. The model also missed our pass mark on published processes for Co, Cu, Ni, Pt, W and four nitrides, with no silicide or aluminide among them. They were listed beforehand, but the model was then changed after runs on closely related cycles, and a few weren't calculated. In rev-vdW-DF2 it grew the metal in 13 of 15 that did (7 if every adsorbate crowds every other, and 4 in RPBE), though two of those were only a Cu precursor's own decomposition. The count stayed at 13 until more of nitrogen's steps were added, which made it 14, but that came after these results had been seen, so the gain is no test. It grew the metal in just 2 of 12 more that had been set aside as poorer tests. It grew a conducting nitride in 2 of 10 that did, and only from 450 °C. Of 28 that gave an oxide, another nitride or nothing, it wrongly grew the conductor in 11 (4 with that crowding), and nothing in 14. With O₂ or O₃ as the only co-reactant, all 12 processes of Co, Cu, Ni and W really gave oxides, but it gave the metal in 7. It was off by a mean 122 K (23% of the absolute temperature; +89 K with its sign) in 11 lowest reported temperatures of growth, most of all on the nitrides, against 79 K for guessing their median. In 11 temperatures of decomposition, many only bounds and none on Cu or Ni, it was off by 264 K (51%; +264 K), or 135 K (26%; +84 K) with graphite, against 66 K. Those figures count as 650 °C the 2 that didn't grow below that, and the 7 that didn't decompose (1 with graphite)."], "members": [{"member": "NiAl(100)", "note": "None up to 923 K in RPBE. With shared crowding, 648 K. The cycles already deposit from 448 K in r²SCAN+rVV10 (solid C) and 523 K in RPBE (solid C), and only the favouring of that solid keeps this from counting. How much of it would form wasn't calculated. At 300 °C rev-vdW-DF2 favours solid NiCl2 after NiCl2, by 0.06 eV an atom; and C after Al(CH3)3, by 1.59 eV an atom; and C after H2, by 0.76 eV an atom. The model keeps such atoms on top, for another dose to remove, so a real film may be less pure, or that solid. For this halide the functionals may err downhill. rev-vdW-DF2's enthalpy of NiCl2(g) → Ni(s) + Cl2(g) at 25 °C is 0.29 eV, 63% under CCSD(T)'s 0.78 (which uses the metal's measured sublimation), and optB88-vdW's is near it. So their growth, above all by the precursor alone, may be false or begin too cold. Any metal from the precursor by itself grows at this compound face's rates, though it would soon cover the face, so such growth may be false. In rev-vdW-DF2 NiCl2's dose is over 10,000 times its vapour pressure at 50 to 275 °C, so it would probably just condense there. The model doesn't let it, so any growth there may be false. In rev-vdW-DF2 at 275 to 400 °C a dose converts or removes nearly all of the main solid in the one layer within reach, so with a deeper reach it might go on. Near or below the simulated amounts of C*, DFT's layers rebuild the face or react, so their saturation is unsure, and a real face may go on reacting.", "rev-vdW-DF2": 573.0, "r²SCAN+rVV10": 548.0, "optB88-vdW": 573.0}, {"member": "NiAl(110)", "note": "None up to 923 K in rev-vdW-DF2 and optB88-vdW. The cycles already deposit from 498 K in rev-vdW-DF2 (solid C) and 498 K in optB88-vdW (solid C), and only the favouring of that solid keeps this from counting. How much of it would form wasn't calculated. For this halide the functionals may err downhill. rev-vdW-DF2's enthalpy of NiCl2(g) → Ni(s) + Cl2(g) at 25 °C is 0.29 eV, 63% under CCSD(T)'s 0.78 (which uses the metal's measured sublimation), and optB88-vdW's is near it. So their growth, above all by the precursor alone, may be false or begin too cold. Any metal from the precursor by itself grows at this compound face's rates, though it would soon cover the face, so such growth may be false. In rev-vdW-DF2 NiCl2's dose is over 10,000 times its vapour pressure at 50 to 275 °C, so it would probably just condense there. The model doesn't let it, so any growth there may be false. Growth counts as self-limited at 325 to 400 °C in rev-vdW-DF2; 400 to 425 °C in r²SCAN+rVV10, but may not be saturated, since at up to 100 K less the deposit rises steeply with a longer dose. At 250 °C in r²SCAN+rVV10 the cycles don't settle, but swing, and their mean is given. Such swings need the model's uniform layer, and may not be real. In rev-vdW-DF2 at 225 to 400 °C a dose converts or removes nearly all of the main solid in the one layer within reach, so with a deeper reach it might go on.", "r²SCAN+rVV10": 498.0, "RPBE": 923.0}, {"member": "Ni₂Al₃(10-11)", "note": "None up to 923 K in rev-vdW-DF2, r²SCAN+rVV10, optB88-vdW and RPBE. The cycles already deposit from 598 K in rev-vdW-DF2 (solid C), 498 K in r²SCAN+rVV10 (solid C), 598 K in optB88-vdW (solid C) and 573 K in RPBE (solid C), and only the favouring of that solid keeps this from counting. How much of it would form wasn't calculated. For this halide the functionals may err downhill. rev-vdW-DF2's enthalpy of NiCl2(g) → Ni(s) + Cl2(g) at 25 °C is 0.29 eV, 63% under CCSD(T)'s 0.78 (which uses the metal's measured sublimation), and optB88-vdW's is near it. So their growth, above all by the precursor alone, may be false or begin too cold. Any metal from the precursor by itself grows at this compound face's rates, though it would soon cover the face, so such growth may be false. In rev-vdW-DF2 NiCl2's dose is over 10,000 times its vapour pressure at 50 to 275 °C, so it would probably just condense there. The model doesn't let it, so any growth there may be false. In rev-vdW-DF2 at 275 to 400 °C a dose converts or removes nearly all of the main solid in the one layer within reach, so with a deeper reach it might go on."}]}, {"quantity": "the lowest temperature at which the precursor by itself goes on depositing its metal, or a carbide, nitride, oxide or phosphide of it, in K", "methods_and_checks": ["Our own mean-field simulations of thermal ALD on one face of the film, every 25 °C from 50 to 650 °C, with rate constants from plane-wave DFT: rev-vdW-DF2's structures and vibrations, and each functional's single points. Doses are 10 Pa of the precursor for 2 s and 100 Pa of each co-reactant for 10 s. optB88-vdW is close kin to rev-vdW-DF2, and RPBE has no dispersion, which can give a molecule a false barrier to landing. The model has only the film's own surface and buries free carbon only where a quantity says so, so it can miss the decomposition that ends a real window. It assumes that by-products never return, so that an uphill cycle can run, that a dose of Si or B limits itself, and that just one layer of a compound film can react in a cycle, and mixes freely. It also assumes that H and a co-reactant's own species don't crowd the precursor's, though in DFT's layers they do. Many windows rest on that, so a note gives rev-vdW-DF2's value with shared crowding where it differs. Each cycle has its own list of steps, whose choice can change a carbon-bearing precursor's growth hundreds of times, and decide whether there is any. A full layer can jam, since a step's products need their whole size in it, which can give a false lack of growth. Growth can be very sensitive to those sizes: making one residue 7% smaller cut one cycle's a hundredfold, and giving fragments that differ only in H their own sizes, in place of one, moved some onsets by over 200 K, in several functionals alike. Growth counts as the film's where it's near its composition, the precursor doesn't go on depositing with its residues, and no one foreign solid stays favoured, with over one atom a nm² of its foreign elements on the face, through all the doses (in unlimited growth, the precursor's) of the last cycle, or of most of the last ones where they swing. One usually is after some dose, so a real film may be impure. Growth doesn't count as self-limited where a longer dose of the precursor, or of a co-reactant with Al or Zn, was found to raise the deposit steeply, to several layers. All four functionals put every checked deposition from a halide, a carbonyl or RuO4 too far uphill, by about half of its enthalpy's mean size, so a lack of growth, or etching, may be false even where they agree. This model missed our pass mark against published processes (70% of each outcome right, and temperatures within 50 K, better than guessing their median and 75% in order). So did an earlier version, whose cases guided its changes. It ran at its own doses, on flat faces, and is fitted to no case, but wasn't built blind to any. Growth counted, self-limited or not, at any temperature that the paper tried, unless one foreign solid stayed favoured. The figures are rev-vdW-DF2's. Its new cases are too few for a pass. Of 6 processes that grew the metal, it grew it in 3, but all of those are just old cases with one more dose. In 6 that grew an oxide or a nitride, it grew no metal, but nothing else either. For 7 precursors, its temperatures of decomposition were a mean 219 K from the published ones (42% of the absolute temperature; +162 K with its sign), or 120 K (23%; +40 K) if their carbon can become graphite, against 85 K for guessing their median. Many of the published ones are only upper bounds, and one is disputed. On the old cases, which are no test of the changes, it grew the metal in 19 of the 24 that did (RPBE in 4, and rev-vdW-DF2 in 2 if every adsorbate crowds every other), and wrongly in 3 of the 11 that didn't. It was off by 78 K (16%; +58 K) in 18 lowest reported temperatures of growth, against 47 K for guessing, and by 267 K (50%; +255 K) in 8 of decomposition, or 126 K (24%; +37 K) with graphite, against 86 K. Temperatures outside 50 to 650 °C count as those ends, and without graphite 9 of the 15 precursors didn't decompose below 650 °C. Most of the processes that grew the metal burn the ligands of Ru, Rh or Ir, and none confirms the model's growth from a chloride, or of a silicide or an aluminide. The model also missed our pass mark on published processes for Co, Cu, Ni, Pt, W and four nitrides, with no silicide or aluminide among them. They were listed beforehand, but the model was then changed after runs on closely related cycles, and a few weren't calculated. In rev-vdW-DF2 it grew the metal in 13 of 15 that did (7 if every adsorbate crowds every other, and 4 in RPBE), though two of those were only a Cu precursor's own decomposition. The count stayed at 13 until more of nitrogen's steps were added, which made it 14, but that came after these results had been seen, so the gain is no test. It grew the metal in just 2 of 12 more that had been set aside as poorer tests. It grew a conducting nitride in 2 of 10 that did, and only from 450 °C. Of 28 that gave an oxide, another nitride or nothing, it wrongly grew the conductor in 11 (4 with that crowding), and nothing in 14. With O₂ or O₃ as the only co-reactant, all 12 processes of Co, Cu, Ni and W really gave oxides, but it gave the metal in 7. It was off by a mean 122 K (23% of the absolute temperature; +89 K with its sign) in 11 lowest reported temperatures of growth, most of all on the nitrides, against 79 K for guessing their median. In 11 temperatures of decomposition, many only bounds and none on Cu or Ni, it was off by 264 K (51%; +264 K), or 135 K (26%; +84 K) with graphite, against 66 K. Those figures count as 650 °C the 2 that didn't grow below that, and the 7 that didn't decompose (1 with graphite)."], "members": [{"member": "NiAl(100)", "note": "For this halide the functionals may err downhill. rev-vdW-DF2's enthalpy of NiCl2(g) → Ni(s) + Cl2(g) at 25 °C is 0.29 eV, 63% under CCSD(T)'s 0.78 (which uses the metal's measured sublimation), and optB88-vdW's is near it. So their growth, above all by the precursor alone, may be false or begin too cold. Any metal from the precursor by itself grows at this compound face's rates, though it would soon cover the face, so such growth may be false. In rev-vdW-DF2 NiCl2's dose is over 10,000 times its vapour pressure at 50 to 275 °C, so it would probably just condense there. The model doesn't let it, so any growth there may be false.", "rev-vdW-DF2": 523.0, "r²SCAN+rVV10": 923.0, "optB88-vdW": 573.0, "RPBE": 898.0}, {"member": "NiAl(110)", "note": "For this halide the functionals may err downhill. rev-vdW-DF2's enthalpy of NiCl2(g) → Ni(s) + Cl2(g) at 25 °C is 0.29 eV, 63% under CCSD(T)'s 0.78 (which uses the metal's measured sublimation), and optB88-vdW's is near it. So their growth, above all by the precursor alone, may be false or begin too cold. Any metal from the precursor by itself grows at this compound face's rates, though it would soon cover the face, so such growth may be false. In rev-vdW-DF2 NiCl2's dose is over 10,000 times its vapour pressure at 50 to 275 °C, so it would probably just condense there. The model doesn't let it, so any growth there may be false.", "rev-vdW-DF2": 623.0, "r²SCAN+rVV10": 923.0, "optB88-vdW": 648.0, "RPBE": 923.0}, {"member": "Ni₂Al₃(10-11)", "note": "For this halide the functionals may err downhill. rev-vdW-DF2's enthalpy of NiCl2(g) → Ni(s) + Cl2(g) at 25 °C is 0.29 eV, 63% under CCSD(T)'s 0.78 (which uses the metal's measured sublimation), and optB88-vdW's is near it. So their growth, above all by the precursor alone, may be false or begin too cold. Any metal from the precursor by itself grows at this compound face's rates, though it would soon cover the face, so such growth may be false. In rev-vdW-DF2 NiCl2's dose is over 10,000 times its vapour pressure at 50 to 275 °C, so it would probably just condense there. The model doesn't let it, so any growth there may be false.", "rev-vdW-DF2": 473.0, "r²SCAN+rVV10": 923.0, "optB88-vdW": 573.0, "RPBE": 898.0}], "agreement": {"margin": 25.0, "all methods but RPBE": {"on_each_member's_sign": {"agree": 3, "disagree": 0}, "on_each_pair's_order": {"agree": 0, "disagree": 0, "too_close_to_tell": 3}}, "all methods": {"on_each_member's_sign": {"agree": 3, "disagree": 0}, "on_each_pair's_order": {"agree": 0, "disagree": 0, "too_close_to_tell": 3}}, "r²SCAN+rVV10 against rev-vdW-DF2": {"on_each_member's_sign": {"agree": 3, "disagree": 0}, "on_each_pair's_order": {"agree": 0, "disagree": 0, "too_close_to_tell": 3}, "mean_difference": 383.0, "mean_absolute_difference_as_percent_of_the_mean_size": 71.0, "mean_absolute_difference_in_changes_between_members_as_percent_of_their_mean_size": 100.0}, "optB88-vdW against rev-vdW-DF2": {"on_each_member's_sign": {"agree": 3, "disagree": 0}, "on_each_pair's_order": {"agree": 2, "disagree": 0, "too_close_to_tell": 1}, "mean_difference": 58.3, "mean_absolute_difference_as_percent_of_the_mean_size": 10.8, "mean_absolute_difference_in_changes_between_members_as_percent_of_their_mean_size": 50.0}, "RPBE against rev-vdW-DF2": {"on_each_member's_sign": {"agree": 3, "disagree": 0}, "on_each_pair's_order": {"agree": 0, "disagree": 0, "too_close_to_tell": 3}, "mean_difference": 367.0, "mean_absolute_difference_as_percent_of_the_mean_size": 67.9, "mean_absolute_difference_in_changes_between_members_as_percent_of_their_mean_size": 83.3}}}, {"quantity": "the width of the film's window of self-limited growth up to 400 °C, in K (25 for each temperature in it)", "methods_and_checks": ["Our own mean-field simulations of thermal ALD on one face of the film, every 25 °C from 50 to 650 °C, with rate constants from plane-wave DFT: rev-vdW-DF2's structures and vibrations, and each functional's single points. Doses are 10 Pa of the precursor for 2 s and 100 Pa of each co-reactant for 10 s. optB88-vdW is close kin to rev-vdW-DF2, and RPBE has no dispersion, which can give a molecule a false barrier to landing. The model has only the film's own surface and buries free carbon only where a quantity says so, so it can miss the decomposition that ends a real window. It assumes that by-products never return, so that an uphill cycle can run, that a dose of Si or B limits itself, and that just one layer of a compound film can react in a cycle, and mixes freely. It also assumes that H and a co-reactant's own species don't crowd the precursor's, though in DFT's layers they do. Many windows rest on that, so a note gives rev-vdW-DF2's value with shared crowding where it differs. Each cycle has its own list of steps, whose choice can change a carbon-bearing precursor's growth hundreds of times, and decide whether there is any. A full layer can jam, since a step's products need their whole size in it, which can give a false lack of growth. Growth can be very sensitive to those sizes: making one residue 7% smaller cut one cycle's a hundredfold, and giving fragments that differ only in H their own sizes, in place of one, moved some onsets by over 200 K, in several functionals alike. Growth counts as the film's where it's near its composition, the precursor doesn't go on depositing with its residues, and no one foreign solid stays favoured, with over one atom a nm² of its foreign elements on the face, through all the doses (in unlimited growth, the precursor's) of the last cycle, or of most of the last ones where they swing. One usually is after some dose, so a real film may be impure. Growth doesn't count as self-limited where a longer dose of the precursor, or of a co-reactant with Al or Zn, was found to raise the deposit steeply, to several layers. All four functionals put every checked deposition from a halide, a carbonyl or RuO4 too far uphill, by about half of its enthalpy's mean size, so a lack of growth, or etching, may be false even where they agree. This model missed our pass mark against published processes (70% of each outcome right, and temperatures within 50 K, better than guessing their median and 75% in order). So did an earlier version, whose cases guided its changes. It ran at its own doses, on flat faces, and is fitted to no case, but wasn't built blind to any. Growth counted, self-limited or not, at any temperature that the paper tried, unless one foreign solid stayed favoured. The figures are rev-vdW-DF2's. Its new cases are too few for a pass. Of 6 processes that grew the metal, it grew it in 3, but all of those are just old cases with one more dose. In 6 that grew an oxide or a nitride, it grew no metal, but nothing else either. For 7 precursors, its temperatures of decomposition were a mean 219 K from the published ones (42% of the absolute temperature; +162 K with its sign), or 120 K (23%; +40 K) if their carbon can become graphite, against 85 K for guessing their median. Many of the published ones are only upper bounds, and one is disputed. On the old cases, which are no test of the changes, it grew the metal in 19 of the 24 that did (RPBE in 4, and rev-vdW-DF2 in 2 if every adsorbate crowds every other), and wrongly in 3 of the 11 that didn't. It was off by 78 K (16%; +58 K) in 18 lowest reported temperatures of growth, against 47 K for guessing, and by 267 K (50%; +255 K) in 8 of decomposition, or 126 K (24%; +37 K) with graphite, against 86 K. Temperatures outside 50 to 650 °C count as those ends, and without graphite 9 of the 15 precursors didn't decompose below 650 °C. Most of the processes that grew the metal burn the ligands of Ru, Rh or Ir, and none confirms the model's growth from a chloride, or of a silicide or an aluminide. The model also missed our pass mark on published processes for Co, Cu, Ni, Pt, W and four nitrides, with no silicide or aluminide among them. They were listed beforehand, but the model was then changed after runs on closely related cycles, and a few weren't calculated. In rev-vdW-DF2 it grew the metal in 13 of 15 that did (7 if every adsorbate crowds every other, and 4 in RPBE), though two of those were only a Cu precursor's own decomposition. The count stayed at 13 until more of nitrogen's steps were added, which made it 14, but that came after these results had been seen, so the gain is no test. It grew the metal in just 2 of 12 more that had been set aside as poorer tests. It grew a conducting nitride in 2 of 10 that did, and only from 450 °C. Of 28 that gave an oxide, another nitride or nothing, it wrongly grew the conductor in 11 (4 with that crowding), and nothing in 14. With O₂ or O₃ as the only co-reactant, all 12 processes of Co, Cu, Ni and W really gave oxides, but it gave the metal in 7. It was off by a mean 122 K (23% of the absolute temperature; +89 K with its sign) in 11 lowest reported temperatures of growth, most of all on the nitrides, against 79 K for guessing their median. In 11 temperatures of decomposition, many only bounds and none on Cu or Ni, it was off by 264 K (51%; +264 K), or 135 K (26%; +84 K) with graphite, against 66 K. Those figures count as 650 °C the 2 that didn't grow below that, and the 7 that didn't decompose (1 with graphite)."], "members": [{"member": "NiAl(100)", "note": "With shared crowding, 0 K. At 300 °C rev-vdW-DF2 favours solid NiCl2 after NiCl2, by 0.06 eV an atom; and C after Al(CH3)3, by 1.59 eV an atom; and C after H2, by 0.76 eV an atom. The model keeps such atoms on top, for another dose to remove, so a real film may be less pure, or that solid. For this halide the functionals may err downhill. rev-vdW-DF2's enthalpy of NiCl2(g) → Ni(s) + Cl2(g) at 25 °C is 0.29 eV, 63% under CCSD(T)'s 0.78 (which uses the metal's measured sublimation), and optB88-vdW's is near it. So their growth, above all by the precursor alone, may be false or begin too cold. Any metal from the precursor by itself grows at this compound face's rates, though it would soon cover the face, so such growth may be false. In rev-vdW-DF2 NiCl2's dose is over 10,000 times its vapour pressure at 50 to 275 °C, so it would probably just condense there. The model doesn't let it, so any growth there may be false. In rev-vdW-DF2 at 275 to 400 °C a dose converts or removes nearly all of the main solid in the one layer within reach, so with a deeper reach it might go on. Near or below the simulated amounts of C*, DFT's layers rebuild the face or react, so their saturation is unsure, and a real face may go on reacting.", "rev-vdW-DF2": 25.0, "r²SCAN+rVV10": 50.0, "optB88-vdW": 25.0, "RPBE": 0.0}, {"member": "NiAl(110)", "note": "For this halide the functionals may err downhill. rev-vdW-DF2's enthalpy of NiCl2(g) → Ni(s) + Cl2(g) at 25 °C is 0.29 eV, 63% under CCSD(T)'s 0.78 (which uses the metal's measured sublimation), and optB88-vdW's is near it. So their growth, above all by the precursor alone, may be false or begin too cold. Any metal from the precursor by itself grows at this compound face's rates, though it would soon cover the face, so such growth may be false. In rev-vdW-DF2 NiCl2's dose is over 10,000 times its vapour pressure at 50 to 275 °C, so it would probably just condense there. The model doesn't let it, so any growth there may be false. Growth counts as self-limited at 325 to 400 °C in rev-vdW-DF2; 400 to 425 °C in r²SCAN+rVV10, but may not be saturated, since at up to 100 K less the deposit rises steeply with a longer dose. At 250 °C in r²SCAN+rVV10 the cycles don't settle, but swing, and their mean is given. Such swings need the model's uniform layer, and may not be real. In rev-vdW-DF2 at 225 to 400 °C a dose converts or removes nearly all of the main solid in the one layer within reach, so with a deeper reach it might go on.", "rev-vdW-DF2": 0.0, "r²SCAN+rVV10": 150.0, "optB88-vdW": 0.0, "RPBE": 0.0}, {"member": "Ni₂Al₃(10-11)", "note": "For this halide the functionals may err downhill. rev-vdW-DF2's enthalpy of NiCl2(g) → Ni(s) + Cl2(g) at 25 °C is 0.29 eV, 63% under CCSD(T)'s 0.78 (which uses the metal's measured sublimation), and optB88-vdW's is near it. So their growth, above all by the precursor alone, may be false or begin too cold. Any metal from the precursor by itself grows at this compound face's rates, though it would soon cover the face, so such growth may be false. In rev-vdW-DF2 NiCl2's dose is over 10,000 times its vapour pressure at 50 to 275 °C, so it would probably just condense there. The model doesn't let it, so any growth there may be false. In rev-vdW-DF2 at 275 to 400 °C a dose converts or removes nearly all of the main solid in the one layer within reach, so with a deeper reach it might go on.", "rev-vdW-DF2": 0.0, "r²SCAN+rVV10": 0.0, "optB88-vdW": 0.0, "RPBE": 0.0}], "agreement": {"margin": 25.0, "all methods but RPBE": {"on_each_member's_sign": {"agree": 0, "disagree": 0, "too_close_to_tell": 3}, "on_each_pair's_order": {"agree": 0, "disagree": 0, "too_close_to_tell": 3}}, "all methods": {"on_each_member's_sign": {"agree": 0, "disagree": 0, "too_close_to_tell": 3}, "on_each_pair's_order": {"agree": 0, "disagree": 0, "too_close_to_tell": 3}}, "r²SCAN+rVV10 against rev-vdW-DF2": {"on_each_member's_sign": {"agree": 0, "disagree": 0, "too_close_to_tell": 3}, "on_each_pair's_order": {"agree": 0, "disagree": 0, "too_close_to_tell": 3}, "mean_difference": 58.3, "mean_absolute_difference_as_percent_of_the_mean_size": null, "mean_absolute_difference_in_changes_between_members_as_percent_of_their_mean_size": null}, "optB88-vdW against rev-vdW-DF2": {"on_each_member's_sign": {"agree": 0, "disagree": 0, "too_close_to_tell": 3}, "on_each_pair's_order": {"agree": 0, "disagree": 0, "too_close_to_tell": 3}, "mean_difference": 0.0, "mean_absolute_difference_as_percent_of_the_mean_size": null, "mean_absolute_difference_in_changes_between_members_as_percent_of_their_mean_size": null}, "RPBE against rev-vdW-DF2": {"on_each_member's_sign": {"agree": 0, "disagree": 0, "too_close_to_tell": 3}, "on_each_pair's_order": {"agree": 0, "disagree": 0, "too_close_to_tell": 3}, "mean_difference": -8.33, "mean_absolute_difference_as_percent_of_the_mean_size": null, "mean_absolute_difference_in_changes_between_members_as_percent_of_their_mean_size": null}}}]}